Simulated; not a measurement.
{"formula": "Al4C3", "space_group": "R-3m", "property": "Bader charges", "method": {"name": "r²SCAN, with Bader's analysis of the density", "program": "our DFT code", "known_error": "In our tests on over 100 crystals, our DFT code's and VASP's mean charges of an element differed by 0.01 e in the median, and by about 0.3 e at most, in perchlorates, where our DFT code's match a calculation with all the electrons."}, "notes": ["Sites are numbered by element in the order of the structure's list, and are given only where an element's atoms differ by 0.05 e or more.", "A Bader charge is not an oxidation state: in a salt it's usually smaller, and in an alloy it also counts how the atoms share the space.", "Our own script averages the atoms' charges, and gives any maximum of the density on a bond between two like atoms of a non-metal or metalloid to those atoms.", "The remaining notes are on the crystal's structure and ground state.", "The gap in r²SCAN is typically 20 to 30% too narrow, by our tests."], "values": {"mean_charges_e": {"Al": 2.37, "C": -3.16}, "charges_of_unlike_sites_e": {"Al1": 2.4, "Al2": 2.35}, "mean_basin_volumes_Å3": {"Al": 4.4, "C": 20.9}}, "structure": {"cell": {"a": 3.337, "c": 24.948}, "sites": [["Al", "6c", 0, 0, 0.1301], ["Al", "6c", 0, 0, 0.2935], ["C", "3a", 0, 0, 0], ["C", "6c", 0, 0, 0.2168]], "relaxed_in": "r²SCAN", "starting_structure": "a measured one from the Crystallography Open Database"}, "ground_state": {"method": "r²SCAN", "program": "our DFT code", "energy_above_hull_meV_per_atom": 0, "magnetic_order": "none"}, "run_times": {"this_property": ["Our DFT code, r²SCAN single point with Bader charges (7 atoms, 578 k-points): 6 s on 4 vCPUs (AMD EPYC)."]}}